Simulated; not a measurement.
{"material": "amorphous SiO₂/largely crystalline HfO₂ with an oxide layer of Tl", "family": "dipole layers between amorphous silica and largely crystalline hafnia", "design": {"dopant": "Tl", "codopant": null, "share": 50}, "added_cations_1e14_per_cm2": {"Tl": 7.26}, "method": "Learned potentials made this structure. NEP89 quenched the two films, and PET-MAD relaxed them, and then, with every mass set to 25 u, melted the middle of the stack at 5000 K, held it at 3200 K for 4.5 ps, cooled it to 1400 K in 9 ps and then to 100 K, and relaxed it. r²SCAN at 500 eV (PAW, Γ point, dipole correction) then relaxed it for up to 12 steps, towards 0.12 eV/Å. Atoms tagged 0 stayed where the potentials put them, and those tagged 2 moved as one body. The undoped stacks' and crystalline oxides' values were calculated beforehand in the DFT code, with the same PAW files. A threshold shift is the vacuum step of a blank, which is the same stack with a layer of HfO₂, less this stack's.", "check_against_measurements": "This method missed its check: for six elements, differences between mean shifts were 0.32 V off, where 0.25 was allowed and predicting no change gives 0.44. That supports a large change's direction, and not its size. The other quantities are unchecked. No measured shift was compared for Tl.", "limits": "There is no silicon channel, gate metal or fixed charge, and the layer was put at the interface by hand. The potentials have no explicit long-range electrostatics. PET-MAD's energies favour large dipoles more than r²SCAN's do, so it probably exaggerates differences between layers. The slab's free faces can set its gap. The melt's height is fixed by an assumed volume for each oxide, which the added thickness mostly repeats.", "note": "This is one small glass. Its step scatters from glass to glass by 0.6 to 1.2 V, depending on the layer, so only the mean of many is a prediction. A state's shares are as the DFT code divides it among the atoms, and another division would give other shares.", "zero_of_the_shifts": "The blank only adds HfO₂ to HfO₂, which should shift nothing, yet its vacuum step lies 0.26 ± 0.05 V from that of the stack with no layer, for an unknown cause. So the zero of these shifts is unsure by about that much, and those from the blank were mostly more negative than the measured ones.", "threshold_shift_of_all_cells_V": {"mean": -1.111, "standard_error": 0.082, "cells": 122, "mean_from_the_stack_with_no_layer": -0.859}, "r2SCAN": {"vacuum_step_hafnia_less_silica_eV": -0.157, "slab_gap_eV": 2.712, "highest_filled_state_shares": {"Si": 0.01, "O": 0.54, "Hf": 0.02, "Tl": 0.42}, "lowest_empty_state_shares": {"Si": 0.0, "O": 0.28, "Hf": 0.07, "Tl": 0.64}, "threshold_shift_V": -1.47, "largest_force_left_eV_per_angstrom": 0.057, "dopants": {"Tl": {"effective_coordination_number": 2.57, "oxygen_bond_angstrom": 2.505, "share_of_its_oxygens_on_Si": 0.27, "share_of_its_oxygens_on_Hf": 0.73}}, "Si_O_Si_bridges": 47, "oxygens_on_one_Si": 2, "O_O_bonds": 0}, "structure_from_the_learned_potentials": {"cell_angstrom": [10.5, 10.5, 29.0], "elements": "Si Si O O Si O O Si O Si Si Si O O O O Si Si O O O O Si O O O O O Si O Si O O O O O Si O Si O Si O O O O O O O O O Si O Si Si Si Si O Si O O O O O Si Si O O O O O O Si O O O O O O Hf O O O O O Hf O O Hf O Hf O O Hf O O O Hf Hf O Hf Hf O O Hf O O O O Hf Hf O Hf Hf Hf O O O O Hf O O O O O O O Hf O Hf Hf O O Hf O O O O Hf Hf Hf O Hf O O Tl O O Tl O O Tl Tl Tl Tl Tl Tl", "tags": "100111101110010111010010101001011010100111000111111010001110000100111010112212212112222221111121121222211212222121211112221111112122212121211122111111111111", "positions_angstrom": [[7.07, 4.411, 12.242], [10.06, 7.42, 6.191], [2.42, 7.739, 7.329], [3.794, 7.679, 9.434], [10.26, 0.777, 12.291], [0.564, 3.47, 9.276], [6.086, 6.266, 9.498], [6.4, 3.985, 6.737], [5.44, 10.259, 10.454], [2.359, 1.404, 11.795], [7.53, 1.365, 12.352], [7.18, 6.887, 5.884], [9.618, 8.591, 7.242], [3.877, 1.14, 12.22], [2.889, 2.609, 8.253], [0.668, 9.155, 9.438], [0.579, 3.341, 10.869], [7.241, 5.078, 9.375], [6.654, 5.325, 5.794], [0.148, 4.772, 11.432], [2.307, 5.9, 5.533], [6.117, 7.909, 5.154], [4.532, 6.332, 10.02], [0.992, 3.598, 6.727], [4.104, 4.734, 9.794], [8.722, 7.001, 5.325], [10.096, 7.297, 11.172], [6.251, 1.048, 8.301], [8.091, 9.01, 7.607], [5.919, 4.981, 13.137], [3.432, 8.661, 8.179], [2.01, 0.601, 10.448], [1.261, 0.966, 12.95], [0.709, 1.144, 8.175], [6.869, 4.101, 10.627], [4.889, 4.062, 7.307], [9.438, 5.831, 11.145], [2.571, 5.163, 8.008], [4.986, 8.916, 5.779], [2.003, 8.332, 11.54], [1.472, 0.005, 9.04], [10.231, 9.786, 11.718], [0.806, 8.001, 5.287], [0.138, 6.085, 6.951], [6.625, 2.439, 6.156], [6.269, 0.459, 12.874], [7.586, 1.131, 10.732], [8.355, 5.469, 12.3], [10.144, 2.072, 11.29], [8.715, 5.688, 9.7], [3.301, 7.807, 12.39], [2.778, 10.134, 8.172], [0.522, 8.592, 10.97], [1.266, 2.675, 8.062], [3.678, 4.028, 8.373], [6.469, 0.862, 6.676], [4.13, 6.608, 11.588], [4.983, 10.441, 12.009], [7.441, 2.9, 12.799], [7.447, 4.266, 7.936], [7.717, 10.283, 6.62], [4.834, 8.659, 7.385], [3.55, 8.438, 5.092], [6.768, 0.248, 9.626], [1.484, 5.181, 6.782], [7.299, 7.582, 7.37], [2.068, 2.97, 11.452], [7.741, 9.536, 9.116], [8.88, 0.844, 13.137], [5.354, 0.035, 5.751], [4.347, 9.073, 12.529], [2.321, 7.546, 5.714], [5.056, 7.866, 19.938], [7.851, 2.467, 18.246], [3.633, 4.362, 23.857], [6.078, 7.856, 23.904], [7.785, 0.859, 20.278], [6.398, 6.104, 22.092], [7.515, 0.856, 22.372], [6.725, 4.281, 16.424], [3.677, 6.101, 21.896], [2.54, 7.859, 20.163], [7.858, 9.728, 18.254], [8.932, 9.604, 21.895], [7.515, 4.355, 22.378], [8.886, 7.856, 23.853], [3.632, 0.857, 23.848], [2.266, 7.853, 22.374], [6.073, 0.852, 23.897], [1.282, 4.346, 18.666], [5.034, 0.857, 20.118], [5.353, 9.683, 18.211], [9.209, 9.604, 19.764], [1.234, 7.928, 16.384], [8.879, 0.858, 23.849], [2.559, 9.696, 18.251], [1.274, 7.855, 18.37], [10.18, 6.104, 23.481], [10.306, 7.861, 19.857], [2.266, 4.355, 22.378], [4.931, 9.602, 23.476], [6.397, 2.606, 22.09], [1.152, 9.605, 22.094], [6.538, 4.37, 18.456], [0.094, 5.983, 18.175], [6.077, 4.351, 23.908], [10.328, 4.33, 20.074], [8.925, 2.609, 21.896], [4.929, 6.103, 23.484], [2.263, 0.856, 22.377], [3.676, 2.612, 21.898], [9.209, 6.104, 19.756], [7.518, 7.854, 22.378], [3.935, 2.608, 19.753], [1.147, 6.104, 22.087], [10.316, 0.892, 20.08], [7.864, 6.069, 18.295], [7.803, 7.891, 20.175], [9.172, 2.616, 19.785], [8.884, 4.362, 23.854], [3.679, 9.602, 21.892], [1.146, 2.605, 22.087], [2.515, 0.873, 20.248], [5.356, 6.122, 18.192], [2.523, 4.333, 20.255], [0.073, 2.623, 18.155], [1.263, 0.88, 18.67], [2.58, 6.025, 18.247], [10.178, 9.604, 23.483], [3.947, 6.132, 19.739], [0.828, 7.852, 23.904], [0.822, 0.856, 23.906], [4.928, 2.605, 23.483], [5.023, 4.336, 19.91], [0.826, 4.352, 23.904], [7.79, 4.298, 20.186], [3.635, 7.855, 23.846], [3.925, 9.569, 19.751], [10.177, 2.605, 23.481], [6.558, 7.886, 18.432], [5.34, 2.492, 18.166], [6.483, 0.833, 18.726], [6.402, 9.603, 22.084], [8.925, 6.106, 21.896], [1.276, 5.916, 15.313], [6.836, 7.815, 16.411], [2.551, 2.607, 18.253], [2.731, 9.476, 15.47], [0.065, 9.75, 18.169], [2.864, 7.29, 13.814], [8.846, 9.403, 15.971], [8.89, 2.773, 16.032], [8.28, 6.056, 15.719], [4.937, 6.415, 15.723], [5.145, 2.734, 15.594], [3.622, 4.588, 13.192]]}, "structure_after_r2SCAN": {"cell_angstrom": [10.5, 10.5, 29.0], "elements": "Si Si O O Si O O Si O Si Si Si O O O O Si Si O O O O Si O O O O O Si O Si O O O O O Si O Si O Si O O O O O O O O O Si O Si Si Si Si O Si O O O O O Si Si O O O O O O Si O O O O O O Hf O O O O O Hf O O Hf O Hf O O Hf O O O Hf Hf O Hf Hf O O Hf O O O O Hf Hf O Hf Hf Hf O O O O Hf O O O O O O O Hf O Hf Hf O O Hf O O O O Hf Hf Hf O Hf O O Tl O O Tl O O Tl Tl Tl Tl Tl Tl", "tags": "100111101110010111010010101001011010100111000111111010001110000100111010112212212112222221111121121222211212222121211112221111112122212121211122111111111111", "positions_angstrom": [[7.103, 4.419, 12.256], [10.06, 7.42, 6.191], [2.42, 7.739, 7.329], [3.795, 7.669, 9.418], [10.305, 0.781, 12.322], [0.577, 3.469, 9.278], [6.094, 6.26, 9.46], [6.4, 3.985, 6.737], [5.457, 10.262, 10.453], [2.39, 1.433, 11.802], [7.571, 1.371, 12.35], [7.18, 6.887, 5.884], [9.618, 8.591, 7.242], [3.914, 1.164, 12.195], [2.889, 2.609, 8.253], [0.728, 9.147, 9.483], [0.601, 3.341, 10.876], [7.254, 5.079, 9.381], [6.654, 5.325, 5.794], [0.151, 4.77, 11.42], [2.307, 5.9, 5.533], [6.117, 7.909, 5.154], [4.55, 6.335, 10.016], [0.992, 3.598, 6.727], [4.11, 4.738, 9.783], [8.722, 7.001, 5.325], [10.122, 7.302, 11.164], [6.251, 1.048, 8.301], [8.091, 9.01, 7.607], [5.963, 4.98, 13.169], [3.432, 8.661, 8.179], [2.044, 0.626, 10.449], [1.307, 0.995, 12.966], [0.709, 1.144, 8.175], [6.876, 4.117, 10.635], [4.889, 4.062, 7.307], [9.455, 5.842, 11.138], [2.571, 5.163, 8.008], [4.986, 8.916, 5.779], [2.041, 8.277, 11.628], [1.488, 0.017, 9.062], [10.304, 9.783, 11.763], [0.806, 8.001, 5.287], [0.138, 6.085, 6.951], [6.625, 2.439, 6.156], [6.302, 0.477, 12.862], [7.62, 1.129, 10.723], [8.367, 5.493, 12.284], [10.182, 2.061, 11.297], [8.728, 5.696, 9.69], [3.382, 7.781, 12.446], [2.778, 10.134, 8.172], [0.584, 8.58, 11.022], [1.266, 2.675, 8.062], [3.678, 4.028, 8.373], [6.469, 0.862, 6.676], [4.204, 6.624, 11.581], [5.011, 10.457, 12.014], [7.511, 2.911, 12.773], [7.447, 4.266, 7.936], [7.717, 10.283, 6.62], [4.834, 8.659, 7.385], [3.55, 8.438, 5.092], [6.781, 0.253, 9.634], [1.484, 5.181, 6.782], [7.299, 7.582, 7.37], [2.097, 2.994, 11.444], [7.743, 9.538, 9.108], [8.911, 0.837, 13.14], [5.354, 0.035, 5.751], [4.377, 9.092, 12.539], [2.321, 7.546, 5.714], [5.508, 7.825, 20.182], [8.281, 2.443, 18.48], [4.091, 4.319, 24.098], [6.537, 7.813, 24.146], [8.239, 0.818, 20.503], [6.856, 6.062, 22.334], [7.973, 0.814, 22.613], [7.114, 4.266, 16.64], [4.136, 6.058, 22.137], [2.993, 7.822, 20.392], [8.308, 9.684, 18.484], [9.39, 9.561, 22.137], [7.974, 4.313, 22.62], [9.344, 7.814, 24.094], [4.09, 0.814, 24.089], [2.725, 7.811, 22.615], [6.532, 0.809, 24.138], [1.724, 4.306, 18.916], [5.497, 0.816, 20.356], [5.801, 9.631, 18.447], [9.652, 9.569, 20.008], [1.728, 7.89, 16.641], [9.338, 0.816, 24.09], [3.011, 9.664, 18.491], [1.718, 7.831, 18.653], [10.638, 6.061, 23.722], [10.754, 7.827, 20.126], [2.725, 4.313, 22.62], [5.39, 9.559, 23.717], [6.855, 2.564, 22.331], [1.61, 9.562, 22.335], [6.976, 4.333, 18.7], [0.535, 5.962, 18.43], [6.536, 4.308, 24.149], [10.782, 4.289, 20.322], [9.384, 2.567, 22.137], [5.387, 6.06, 23.725], [2.722, 0.813, 22.618], [4.135, 2.569, 22.139], [9.661, 6.064, 20.013], [7.976, 7.811, 22.619], [4.379, 2.566, 20.0], [1.606, 6.061, 22.328], [10.771, 0.853, 20.319], [8.321, 6.009, 18.532], [8.252, 7.843, 20.402], [9.617, 2.578, 20.025], [9.342, 4.319, 24.095], [4.138, 9.559, 22.133], [1.605, 2.562, 22.328], [2.974, 0.834, 20.48], [5.797, 6.089, 18.419], [2.983, 4.292, 20.488], [0.502, 2.585, 18.394], [1.709, 0.839, 18.917], [3.025, 5.979, 18.487], [10.637, 9.561, 23.724], [4.395, 6.089, 19.975], [1.287, 7.809, 24.145], [1.281, 0.813, 24.147], [5.387, 2.562, 23.724], [5.481, 4.296, 20.143], [1.285, 4.309, 24.145], [8.242, 4.257, 20.419], [4.094, 7.812, 24.088], [4.38, 9.536, 19.994], [10.636, 2.562, 23.722], [6.999, 7.844, 18.686], [5.767, 2.449, 18.401], [6.928, 0.791, 18.961], [6.861, 9.56, 22.326], [9.384, 6.064, 22.137], [1.867, 5.831, 15.757], [7.342, 7.74, 16.655], [2.991, 2.569, 18.501], [3.328, 9.286, 15.72], [0.51, 9.691, 18.418], [3.054, 7.21, 13.876], [9.283, 9.351, 16.206], [9.286, 2.697, 16.267], [8.864, 5.987, 16.108], [5.515, 6.369, 15.869], [5.295, 2.871, 15.952], [3.69, 4.581, 13.277]]}, "run_times": ["melt and quench of 2 cells with the learned potential PET-MAD, 64 runs (156 atoms): 1,839 to 5,260 s each on 4 vCPUs (AMD EPYC, Intel Xeon).", "r²SCAN relaxation, 122 runs (156 atoms): 89 to 1,435 s each on 16 vCPUs (AMD EPYC, Intel Xeon).", "HSE06 single point, 4 runs (156 atoms): 441 to 870 s each on 16 vCPUs (AMD EPYC, Intel Xeon)."]}